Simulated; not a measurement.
{"formula": "MnRhGe", "space_group": "Ima2", "property": "electric field gradients and quadrupole couplings", "method": {"name": "r²SCAN", "program": "dft", "known_error": "In our tests on 74 crystals, none a known magnet or with a U, 83 quadrupole couplings lay typically 10% from the measured ones, but small ones can be far off, and in four salts with nearly degenerate d orbitals Fe's Mössbauer splittings were mostly 1.6 to 3 times too large."}, "notes": ["The gradients are for atoms at rest. Vzz is the tensor's principal value of largest size. A coupling is the size of eQVzz/h, for the isotope's tabulated quadrupole moment Q (Stone, IAEA, INDC(NDS)-0833, 2021). A site's number counts its element's sites in the structure's order.", "The gradients are those of the magnetic state, whose order, uneven filling of the orbitals or slight distortion can give a site a gradient or an asymmetry that the structure's symmetry forbids. Where it makes a site's atoms differ, the largest is given. An NQR line leaves out the hyperfine field of that order, which would split it.", "The remaining notes are on the crystal's structure and ground state.", "r²SCAN can give a metal moments that are too large, or that the real one lacks, and can choose the wrong order.", "r²SCAN's large moments on Mn made several metals' volumes over 5% too large in our tests."], "caution": "Some of these results are doubtful; see the notes after them.", "structure": {"cell": {"a": 7.172, "b": 11.254, "c": 6.553}, "sites": [["Mn", "4b", 0.25, 0.0072, 0], ["Mn", "4b", 0.25, 0.2163, 0.3717], ["Mn", "4b", 0.25, 0.6935, 0.8926], ["Rh", "4a", 0, 0, 0.3358], ["Rh", "8c", 0.0301, 0.6281, 0.223], ["Ge", "4b", 0.25, 0.0245, 0.5943], ["Ge", "8c", 0.0043, 0.6672, 0.5917]], "relaxed_in": "r²SCAN", "starting_structure": "a measured one from the Crystallography Open Database"}, "values": {"sites": {"Mn1": {"Vzz_1e21_V_per_m2": -2.76, "asymmetry": 0.41, "Vzz_axis": "at 64° to its shortest bond (to Ge)", "isotope": "55Mn", "quadrupole_coupling_size_MHz": 22.0, "highest_NQR_line_MHz": 6.4}, "Mn2": {"Vzz_1e21_V_per_m2": 1.37, "asymmetry": 0.99, "isotope": "55Mn", "quadrupole_coupling_size_MHz": 10.9, "highest_NQR_line_MHz": 2.89}, "Mn3": {"Vzz_1e21_V_per_m2": -3.39, "asymmetry": 0.33, "Vzz_axis": "towards a neighbouring Ge", "isotope": "55Mn", "quadrupole_coupling_size_MHz": 27.0, "highest_NQR_line_MHz": 7.94}, "Rh1": {"Vzz_1e21_V_per_m2": 0.82, "asymmetry": 0.92}, "Rh2": {"Vzz_1e21_V_per_m2": -1.14, "asymmetry": 0.84}, "Ge1": {"Vzz_1e21_V_per_m2": -5.62, "asymmetry": 0.69, "isotope": "73Ge", "quadrupole_coupling_size_MHz": 26.7, "highest_NQR_line_MHz": 4.27}, "Ge2": {"Vzz_1e21_V_per_m2": 6.61, "asymmetry": 0.12, "isotope": "73Ge", "quadrupole_coupling_size_MHz": 31.3, "highest_NQR_line_MHz": 5.22}}}, "ground_state": {"method": "r²SCAN", "program": "dft", "energy_above_hull_meV_per_atom": 0, "magnetic_order": "ferromagnetic"}, "notes_on_the_results": {"notes": ["By Löwdin's projections, Mn1's d orbitals hold 5.54 electrons, and dxy + dx²−y² − (dxz + dyz)/2 − dz² is −0.04, with z along the axis of Vzz; Mn2's d orbitals hold 5.58 electrons, and dxy + dx²−y² − (dxz + dyz)/2 − dz² is −0.01, with z along the axis of Vzz; Mn3's d orbitals hold 5.51 electrons, and dxy + dx²−y² − (dxz + dyz)/2 − dz² is −0.04, with z along the axis of Vzz. These counts move charge from anions to cations, so they compare only between sites with like neighbours, and to about 0.03 electron. A positive imbalance makes Vzz more positive, but uneven p orbitals, which aren't counted, often outweigh it.", "At Rh1, Rh2, Ge1 and Ge2, a coarser mesh of k-points may change the gradient by up to a quarter, or by 0.04 × 10²¹ V/m² where it is small.", "Where the asymmetry is near 1, Vzz's sign and axis say little."]}, "run_times": {"this_property": ["r²SCAN single point with electric field gradients, 2 runs (18 atoms, spin-polarised): 1.7 min (384 k-points) and 3.2 min (720 k-points) on 16 vCPUs (AMD EPYC).", "r²SCAN single point (18 atoms, 384 k-points, spin-polarised): 2.3 min on 16 vCPUs (AMD EPYC).", "Together these used 1.9 vCPU-hours."]}}